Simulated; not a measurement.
{"formula": "Cs2LiCeF6", "space_group": "Fm-3m", "property": "magnetic ground state among collinear orders", "method": {"name": "r²SCAN+U (U = 1 eV on Ce)", "program": "dft", "known_error": "On oxides and halides of Ce and uranium we have tested it on only two measured magnets, which are too few to give its error."}, "notes": ["The moments are spins alone, and a site's is that within a sphere whose radius is about 0.4 of its atom's shortest bond.", "The electrons with a U may settle in several states, and this is the lowest that a search found in this cell. The moment on Ce is the spin alone, without the orbital moment, which opposes the spin and is usually larger.", "In our tests on UO₂, CeO₂ and CeF₃, the gap in r²SCAN+U was about 1 to 3 eV too narrow (against the measured gaps in Chen and Kaltsoyannis, J. Phys. Chem. C 126, 11426, 2022; Lukens et al., Chemical Science, 2023; and Itoh et al., Journal of Luminescence, 2009)."], "caution": "Some of these results are doubtful; see the notes after them.", "structure": {"cell": {"a": 8.94}, "sites": [["Cs", "8c", 0.25, 0.25, 0.25], ["Li", "4a", 0, 0, 0], ["Ce", "4b", 0.5, 0.5, 0.5], ["F", "24e", 0.2422, 0, 0]], "relaxed_in": "r²SCAN+U (U = 1 eV on Ce)", "starting_structure": "a calculated one from the Materials Project"}, "values": {"magnetic_order": "ferromagnetic", "kind_of_order_is_decided_in_this_method": false, "net_moment_μB_per_formula_unit": 1.0, "magnetisation_T": 0.065, "site_moments_μB": {"Ce": 0.94}, "list_of_orders": [{"order": "spins opposed in 2/3 of the Ce–Ce pairs at 6.32 Å", "energy_meV_per_magnetic_atom": -0.4}, {"order": "parallel spins", "energy_meV_per_magnetic_atom": 0}, {"order": "spins opposed in half of the Ce–Ce pairs at 6.32 Å", "energy_meV_per_magnetic_atom": 0.0}, {"order": "no moments", "energy_meV_per_magnetic_atom": 967}]}, "ground_state": {"method": "r²SCAN+U", "program": "dft", "energy_above_hull_meV_per_atom": 50}, "notes_on_the_results": {"notes": ["By their coarse meshes of k-points, the list's energies can be several meV off.", "The lowest orders that were compared lie within 1 meV per magnetic atom of each other, so in this method the crystal would order only below about 10 K, if at all, unless other pairs of spins couple more strongly.", "The magnetic order is undecided, since the lowest states are too close to rank with confidence. One of them has opposed spins and no net moment, and the values are for another.", "This is the lowest state found from four collinear starts. The list's distances and energies, per Ce, are from rougher runs with fewer k-points, on the structure relaxed from parallel spins. With the full k-points, and relaxed only where that promised a gain, the best other state lies within 0.1 meV per Ce of it. In the list, the state at +967 is a metal."]}}